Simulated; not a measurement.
{"series": "RuCl4* + H* → RuCl3* + HCl*, on the clean faces of conductors", "what_changes": "the face", "about": "These values are gathered from the members' own records, and the series may have further members that aren't given here. A pair of members is compared in the methods that have both. The methods disagree on it if two put it in opposite orders, each by more than any stated margin, and it's otherwise too close to tell if one is within that margin. Signs are counted likewise. A percentage is null where the mean size is within the margin. Agreement between methods doesn't show that they're right.", "quantities": [{"quantity": "the reaction's energy, in eV", "methods_and_checks": ["Plane-wave PAW DFT. rev-vdW-DF2 made the structures and vibrations, from starts that learned potentials proposed, and r²SCAN+rVV10, optB88-vdW and RPBE are single points on those structures. optB88-vdW is close kin to rev-vdW-DF2, so their agreement shows little, and RPBE has no dispersion, so it binds large fragments too weakly. A star marks what is adsorbed. Each fragment is alone in its cell on a clean face, where a film that grows is crowded and rough. Energies are electronic, with no zero-point energy unless they say so. Against 9 binding energies of H, O and small molecules on Ru, Rh and Ir, derived from measurements, the mean absolute error was 0.33 eV (29% of the mean size) in rev-vdW-DF2, 0.49 (43%) in r²SCAN+rVV10, 0.33 (29%) in optB88-vdW and 0.29 (25%) in RPBE. In rev-vdW-DF2, all of them were too strong. RPBE's error is mostly that of NH₃ and two alkanes, which it binds too weakly or not at all. In rev-vdW-DF2, 7 differences between them of over 0.2 eV (0.61 on average) were 25% off, and 100% had the right sign. So rev-vdW-DF2 missed our pass mark (0.2 eV and 25%, with differences under 50% off and 85% right in sign). Trends between faces are barely tested. No measured case had a halogen, a precursor or a large ligand, or was on Mo or a compound. In all 26 whole reactions that were checked against tabulated enthalpies (of metal halides, carbonyls and RuO₄), all four methods put the way from the gaseous precursor to the film too far uphill, by a mean 1.6 to 1.9 eV a molecule (47% to 57% of the mean size). Their spread doesn't show this error, and how it's shared among the steps is unknown."], "members": [{"member": "CsCl-type RuSi(110)", "rev-vdW-DF2": 0.75, "r²SCAN+rVV10": 0.82, "optB88-vdW": 0.74, "RPBE": 0.3}, {"member": "Ru(0001)", "rev-vdW-DF2": 1.93, "r²SCAN+rVV10": 2.22, "optB88-vdW": 1.88, "RPBE": 1.67}, {"member": "RuAl(100)", "note": "RuCl3* is 0.34 eV higher in rev-vdW-DF2 in the lowest pose found with no bond past the usual limit.", "rev-vdW-DF2": 1.61, "r²SCAN+rVV10": 1.75, "optB88-vdW": 1.69, "RPBE": 1.34}, {"member": "RuAl(110)", "rev-vdW-DF2": 1.96, "r²SCAN+rVV10": 2.15, "optB88-vdW": 1.99, "RPBE": 1.9}], "agreement": {"margin": 0.05, "all methods but RPBE": {"on_each_member's_sign": {"agree": 4, "disagree": 0}, "on_each_pair's_order": {"agree": 5, "disagree": 1}}, "all methods": {"on_each_member's_sign": {"agree": 4, "disagree": 0}, "on_each_pair's_order": {"agree": 5, "disagree": 1}}, "r²SCAN+rVV10 against rev-vdW-DF2": {"on_each_member's_sign": {"agree": 4, "disagree": 0}, "on_each_pair's_order": {"agree": 5, "disagree": 0, "too_close_to_tell": 1}, "mean_difference": 0.173, "mean_absolute_difference_as_percent_of_the_mean_size": 11.0, "mean_absolute_difference_in_changes_between_members_as_percent_of_their_mean_size": 18.0}, "optB88-vdW against rev-vdW-DF2": {"on_each_member's_sign": {"agree": 4, "disagree": 0}, "on_each_pair's_order": {"agree": 5, "disagree": 0, "too_close_to_tell": 1}, "mean_difference": 0.0125, "mean_absolute_difference_as_percent_of_the_mean_size": 2.7, "mean_absolute_difference_in_changes_between_members_as_percent_of_their_mean_size": 10.9}, "RPBE against rev-vdW-DF2": {"on_each_member's_sign": {"agree": 4, "disagree": 0}, "on_each_pair's_order": {"agree": 5, "disagree": 0, "too_close_to_tell": 1}, "mean_difference": -0.26, "mean_absolute_difference_as_percent_of_the_mean_size": 16.6, "mean_absolute_difference_in_changes_between_members_as_percent_of_their_mean_size": 29.9}}}, {"quantity": "the barrier, as the rise from the reactants to the highest of them, the top and the products, in eV", "methods_and_checks": ["Plane-wave PAW DFT. rev-vdW-DF2 made the structures and vibrations, from starts that learned potentials proposed, and r²SCAN+rVV10, optB88-vdW and RPBE are single points on those structures. optB88-vdW is close kin to rev-vdW-DF2, so their agreement shows little, and RPBE has no dispersion, so it binds large fragments too weakly. A star marks what is adsorbed. Each fragment is alone in its cell on a clean face, where a film that grows is crowded and rough. Energies are electronic, with no zero-point energy unless they say so. Against 15 barriers of small molecules on Ru, Rh, Ir and NiAl, derived from measurements (three are those of functionals that match molecular beams, one of them RPBE), the mean absolute error was 0.41 eV (46% of the mean size) in rev-vdW-DF2, 0.50 (55%) in r²SCAN+rVV10, 0.35 (39%) in optB88-vdW and 0.16 (18%) in RPBE. On average rev-vdW-DF2 put the 7 from the gas 0.56 eV (77%) too low, the 5 splittings on the surface 0.29 eV (31%) too low and the 3 recombinations 0.28 eV (22%) too high. In rev-vdW-DF2, 29 differences between them of over 0.2 eV (0.87 on average) were 58% off, and 86% had the right sign. So rev-vdW-DF2 missed our pass mark (0.2 eV and 25%, with differences under 50% off and 85% right in sign). RPBE met it. Trends between faces are barely tested. No measured case had a halogen, a precursor or a large ligand, or was on Mo or a silicide. In all 26 whole reactions that were checked against tabulated enthalpies (of metal halides, carbonyls and RuO₄), all four methods put the way from the gaseous precursor to the film too far uphill, by a mean 1.6 to 1.9 eV a molecule (47% to 57% of the mean size). Their spread doesn't show this error, and how it's shared among the steps is unknown."]}]}